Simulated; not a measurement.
{"formula": "TaMn2Al5", "space_group": "I4/mmm", "property": "optical response and colour of a metal", "method": {"name": "r²SCAN", "program": "dft", "known_error": "In our tests on 21 metals, its reflectance near 633 nm missed the measured one by 4 percentage points in the median, but by 19 to 28 in copper, TiN and AuAl₂, and in an earlier test by 38 in VN."}, "notes": ["The spectrum is that of independent particles, without local fields or spin–orbit coupling. The free electrons' damping isn't calculated, but taken as 0.1 eV. The transitions between bands are smeared by 0.1 eV, and their lifetimes, which would smooth peaks and dips, are left out.", "A reflectance is a flat surface's at normal incidence, and the colour is that of its mirror reflection in daylight. They and ε are means over polarisations. The film is free-standing and has that mean ε, and the sunlight is AM1.5G. The sphere is far smaller than the wavelength, and a value for a range is a mean over photon energy.", "These are the figures of the magnetic order that is given, and can change much with that order. The plasma energy and colour can be far off if the moments are false.", "The lowest plasmon is taken as the first energy at which ε₁ rises through zero with an ε₂ under 2, or under 5 if that zero is sharp. The strongest peak of energy loss can lie far higher. Over 8 eV ε₁ often grazes zero, so the plasmon can be many eV wide, and another zero could have counted. Its energy hasn't been tested against measurement.", "The remaining notes are on the crystal's structure and ground state.", "r²SCAN can give a metal moments that are too large, or that the real one lacks, and can choose the wrong order."], "values": {"unscreened_plasma_energy_of_free_electrons_eV": 3.59, "least_unscreened_plasma_energy_over_polarisations_eV": 3.32, "polarisation_of_plasmon_and_onset": "across c", "lowest_plasmon_eV": 17.79, "interband_onset_eV": null, "reflectance_percent": {"450 nm": 51, "550 nm": 53, "633 nm": 55, "650 nm": 55}, "permittivity_at_633_nm": {"ε1": 3.0, "ε2": 25}, "interband_ε2": {"0.5 eV": 41, "0.75 eV": 37, "1 eV": 32, "1.25 eV": 30, "1.5 eV": 28, "2 eV": 24, "3 eV": 17, "5 eV": 12}, "colour_CIELAB": {"L*": 78, "a*": 2, "b*": 2, "C*": 3}, "sunlight_absorbed_by_an_opaque_piece_percent": 44, "daylight_through_a_10_nm_film_percent": 21, "width_of_hyperbolic_range_eV": 0.0, "absorption_of_a_small_sphere_in_water_um2_per_um3": {"400 to 700 nm": 12, "700 to 1350 nm": 4.5}, "mean_interband_ε2_from_800_to_2500_nm": 34}, "structure": {"cell": {"a": 3.889, "c": 15.355}, "sites": [["Ta", "2a", 0, 0, 0], ["Mn", "4e", 0, 0, 0.2457], ["Al", "2b", 0, 0, 0.5], ["Al", "8g", 0, 0.5, 0.136]], "relaxed_in": "r²SCAN", "starting_structure": "a calculated one from the Alexandria database"}, "ground_state": {"method": "r²SCAN", "program": "dft", "energy_above_hull_meV_per_atom": 38, "magnetic_order": "ferromagnetic"}, "notes_on_the_results": {"notes": ["The free electrons' plasma energy is 3.59 eV (3.7 across c and 3.3 along c). The plasmon is given for light polarised across c, where the crystal conducts best. That polarisation's ε₁ first rises through zero at 0.86 eV, but with an ε₂ of 33 that is too damped to count as a plasmon. The lowest zero that is sharp, or has little loss, is the plasmon at 17.79 eV.", "For light polarised across c, the ε₂ of the transitions between bands is already over 1 at 0.3 eV, the lowest energy that is looked at, so no onset is given. A clear window, in which it stays under 1 just above the plasmon, is looked for only where the plasmon lies under 5 eV.", "At 633 nm, depending on the polarisation, it reflects 54% across c and 58% along c, a contrast of 3 points by the unrounded values.", "The absorption of a small sphere of it in water has no strong, clear peak between 0.5 and 5 eV, but rises to 42 μm² per μm³ by 5 eV. The sphere's plasmon needs ε₁ near −3.5 and a small ε₂.", "From 2.57 eV to 4.75 eV, ε₁ is negative for one polarisation and positive for another, and that is the widest of several such stretches. But to count as hyperbolic it has to be larger in size than ε₂ in both, and no such range is 0.05 eV wide. Within that stretch it comes nearest at 2.83 eV, where ε is 3.1 + 16i across c and −4.8 + 25i along c."]}, "run_times": {"this_property": ["r²SCAN single point with independent-particle optics (8 atoms, 784 k-points, 392-point k-mesh for the optics, 85 bands, k·p interpolation between the k-points, spin-polarised): 1.8 min on 4 vCPUs (AMD EPYC)."]}}